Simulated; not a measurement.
{"property": "hyperfine couplings of a paramagnetic defect, as ESR and ENDOR would see them", "host": "silicon", "formula": "Si", "defect": "an interstitial Re", "symbol": "Re_i", "charge": 0, "spin_S": "1/2", "method": "Every coupling is calculated by DFT, and not measured, in the plane-wave PAW program VASP 6.6.1 (a patched build), with the tensors as in Szász, Hornos, Marsman and Gali (Phys. Rev. B 88, 075202). Each is under its method's name: the screened hybrid HSE06; DD-PBE0, an unscreened hybrid with a share of 1/ε∞ = 0.089 of exact exchange (with ε∞ from HSE06 in our DFT code); the meta-GGA r²SCAN; or the GGA PBEsol. With less exact exchange a trapped carrier tends to spread further. The cell has 216 sites, on r²SCAN's lattice from our DFT code, with the Γ point alone, a cutoff of 400 eV and the PAW files Re_pv and Si_GW. The starting structure and the spin came from an earlier search over sites, shapes and spins, in r²SCAN and HSE06 in our DFT code. That state was first relaxed more tightly in HSE06 in that program. HSE06 relaxed it at that spin, aiming at forces under 0.05 eV/Å. Each method was then made self-consistent at that one structure and spin, from HSE06's orbitals. To show the one k-point's error, which is probably smaller in the hybrids, PBEsol was also run on a 2×2×2 Monkhorst–Pack mesh. The contact term includes VASP's perturbative term for the core's polarisation at Re, which VASP finds with a GGA's potential in every method. It leaves out the frozen core's polarisation at Si. No quadrupole coupling is given for Re, as the field gradient there depends too much on the PAW file or on spin–orbit coupling. The calculation is scalar-relativistic, with no spin–orbit coupling, and so has no g shift and no orbital term. It has no vibrations either. Nuclear spins, moments and abundances are from EasySpin's table, after Stone (IAEA INDC(NDS)-0658 and 0650).", "lab_check": "For transition-metal guests' own nuclei, the method missed its check against 28 measured couplings: HSE06's median error in a coupling's size was 39%, with 8 within 30%. DD-PBE0's was 39%, r²SCAN's 51% and PBEsol's 48%. Even the 16 d³ and d⁵ ions of V to Fe, which have little orbital moment, were all too small in size in HSE06, by 30 to 57%. The 5 d⁷ and d⁸ ions of Co, Ni and Cu, whose orbital term is left out, were all too large, by 15 to 216%. For nuclei other than transition-metal guests' own, the method passed its check against 73 measured couplings of 45 centres: HSE06's median error in a coupling's size was 7%, with 65 within 30%. DD-PBE0's was 7%, r²SCAN's 10% and PBEsol's 19%. HSE06's median error in 16 measured quadrupole couplings' sizes was 8%, and 58 of 71 centres had the point group of their source's model. Signs weren't checked, and many of the measured values were read from abstracts or from others' tables. Another 8 measured centres have no finished calculation.", "known_error": "In tests in HSE06 on a few centres, the largest coupling of the atom with the most spin changed by up to 7% in a cell twice as large (5 centres, in SiC, AlN, Si₃N₄ and HfO₂), by up to 3% with a higher cutoff and finer grids (9 centres), and by under 1% when relaxed further (10). In the first two of those tests, weaker couplings changed by up to 11% and 6%. All of those were at the Γ point. For five more centres in smaller cells of InGaZnO₄, In₂O₃ and ZnO, three of them at a mean-value point, the higher cutoff and finer grids changed none by over 4%. In narrower gaps the spin reaches further, and the errors are larger: for Se⁺ in Si, in PBEsol, 512 sites on a mesh changed the nearest Si's coupling by about 20%, and a weaker one by over a factor of two. Each PAW file was tested on a few small radicals or free ions, against all-electron X2C in PySCF in the same functional, with the coupling's operator by our own code. Each isotope below has VASP's error in a for the worst test with s-like spin, and for the worst with pure p or d spin, whose a comes from polarisation alone, where there was such a test. Those errors are percentages of the all-electron HSE06 value, and a positive one lies on the side away from zero. With p or d spin, much of r²SCAN's and PBEsol's difference from HSE06 in a is this error in the core's treatment, so b and the atoms' spins compare the functionals more fairly. The field gradients weren't tested in that way. Quadrupole couplings of B, Zn, Ga, Ge and In may be somewhat off. Searching 47 defects again, with three times the random moves, found a state that was over 0.1 eV lower at 5 of their 154 stable charges (3%), all in oxides.", "definitions": "Couplings are for H = S·A·I, with the state's whole spin S, and include the sign of the isotope's magnetic moment. The isotropic part a is the contact term. The axial part b is half of the dipolar principal value of largest size, so an axial tensor has a + 2b along its axis and a − b across it. At g = 2, 28.0 MHz splits a line by 1 mT. Vzz is the electric field gradient's principal value of largest size, and η is |Vxx − Vyy|/|Vzz|. In the methods other than HSE06, b and Vzz are from the principal values whose axes lie nearest to HSE06's. An atom's spin is the net spin, in electrons, of all the space that is nearer to it than to any other atom, so a vacancy's is shared among its neighbours. The parts by angular momentum are those within its PAW sphere, which misses much of a diffuse orbital and can take in some of a neighbour's. Places are in Å from the defect's middle. They and the axes are in the Cartesian frame of the primitive cell below. A small v is a vacancy.", "notes": ["In PBEsol and PBEsol on the mesh a level is partly filled, or a filled one lies above an empty one, so there the state isn't a gapped ground state at this spin.", "Spin lies in the d shell of Re. Except in high-spin d⁵ and octahedral d³, the missing orbital term can change its couplings by up to a factor of three, or even their sign.", "No a is given for Re. ", "Re's b may be too large, through its PAW file."], "structure_in_HSE06": {"in_words": "One Re lies between the sites, with 10 Si at 2.45 to 2.73 Å.", "atoms_as_element_x_y_z_spin": ["Re 0.00 0.00 0.00 0.33", "Si -1.42 -1.41 -1.41 0.08", "Si 1.42 1.41 -1.41 0.08", "Si -1.42 1.41 1.41 0.08", "Si 1.42 -1.41 1.41 0.08", "Si 0.00 2.72 0.00 0.01", "Si 0.00 0.00 -2.72 0.01", "Si 0.00 -2.72 0.00 0.01", "Si 0.00 0.00 2.72 0.01", "Si -2.73 0.00 0.00 0.00", "Si 2.73 0.00 0.00 0.00"]}, "spin_on_all_atoms_by_element": {"HSE06": {"Re": 0.33, "Si": 0.67}, "DD-PBE0": {"Re": 0.25, "Si": 0.75}, "r²SCAN": {"Re": 0.27, "Si": 0.73}, "PBEsol": {"Re": 0.17, "Si": 0.83}, "PBEsol on the mesh": {"Re": 0.24, "Si": 0.76}}, "isotopes": {"¹⁸⁷Re": {"I": "5/2", "γ/2π_MHz/T": 9.817, "Q_barn": 2.07, "natural_abundance_percent": 62.6, "tests_on_radicals": {"with pure d spin": {"all_electron_a_in_HSE06_MHz": -1908, "VASP's_error_percent": {"HSE06": -3, "r²SCAN": 2, "PBEsol": 18}}}}, "²⁹Si": {"I": "1/2", "γ/2π_MHz/T": -8.465, "natural_abundance_percent": 4.6832, "tests_on_radicals": {"with s-like spin": {"all_electron_a_in_HSE06_MHz": -416, "VASP's_error_percent": {"HSE06": 1, "r²SCAN": -5, "PBEsol": 2}}, "with pure p spin": {"all_electron_a_in_HSE06_MHz": -145, "VASP's_error_percent": {"HSE06": 3, "r²SCAN": -15, "PBEsol": 8}}, "VASP's_error_in_b_in_HSE06_percent": -1}}}, "about_the_shells": "No symmetry was imposed on the runs. The approximate point group has those of the crystal's operations that keep the nearby atoms within 0.07 Å (0.2 Å in a flexible network, if its bonds match), and the main spins and their couplings within 15%, in HSE06 or on a mesh if one was run. Spins and tensors are averaged over it, since the supercell and its k-point often have less symmetry than the defect. Where they split like nuclei by more than that, the group found is too low. A shell is the nuclei of one element that lie about as far from the defect's middle and whose principal values match within about 5% of the largest, by symmetry or by chance. Its values are their mean, and its place, neighbours and axis are those of one of them. Only the defect's own atoms, those with the most spin and the most strongly coupled are given, and none that lies nearly as close to the defect's image in the next cell. The values are for one frozen structure, whose spin can be gathered on fewer atoms than ESR finds. A real centre that hops or tunnels between like distortions shows their average, and one on another of the host's sites may differ.", "approximate_point_group": "D2d", "shells": [{"nucleus": "¹⁸⁷Re", "count": 1, "role": "the defect's own and the one with the most spin in HSE06", "place_Å": "0.00 0.00 0.00", "neighbours": "10 Si at 2.45 to 2.73 Å", "spin_on_each_atom": {"HSE06": 0.334, "DD-PBE0": 0.251, "r²SCAN": 0.273, "PBEsol": 0.165, "PBEsol on the mesh": 0.237}, "spin_in_its_sphere_in_HSE06": {"s": 0.004, "p": 0.003, "d": 0.32}, "axial_b_MHz": {"HSE06": -75.4, "DD-PBE0": -59.2, "r²SCAN": -57.4}, "axis_of_b_in_HSE06": "1.00 0.00 0.00"}, {"nucleus": "²⁹Si", "count": 4, "place_Å": "1.42 -1.41 1.41", "from_the_nearest_atom_with_the_most_spin_Å": 2.45, "neighbours": "4 Si at 2.32 to 2.39 Å and 1 Re at 2.45 Å", "spin_on_each_atom": {"HSE06": 0.082, "DD-PBE0": 0.076, "r²SCAN": 0.081, "PBEsol": 0.065, "PBEsol on the mesh": 0.068}, "spin_in_its_sphere_in_HSE06": {"s": 0.002, "p": 0.028, "d": 0.001}, "isotropic_a_MHz": {"HSE06": -8.87, "DD-PBE0": -6.13, "r²SCAN": -15.0, "PBEsol": -5.71, "PBEsol on the mesh": -6.24}, "axial_b_MHz": {"HSE06": -9.87, "DD-PBE0": -9.02, "r²SCAN": -9.85, "PBEsol": -5.6, "PBEsol on the mesh": -5.34}, "principal_values_in_HSE06_MHz": [-28.6, 1.31, 0.69], "axis_of_b_in_HSE06": "0.00 0.71 0.71"}, {"nucleus": "²⁹Si", "count": 8, "place_Å": "1.36 -1.36 -4.07", "from_the_nearest_atom_with_the_most_spin_Å": 4.5, "neighbours": "4 Si at 2.35 to 2.36 Å", "spin_on_each_atom": {"HSE06": 0.007, "DD-PBE0": 0.007, "r²SCAN": 0.007, "PBEsol": 0.007, "PBEsol on the mesh": 0.007}, "spin_in_its_sphere_in_HSE06": {"s": 0.002, "p": 0.001}, "isotropic_a_MHz": {"HSE06": -18.8, "DD-PBE0": -17.8, "r²SCAN": -18.7, "PBEsol": -13.8, "PBEsol on the mesh": -15.3}, "axial_b_MHz": {"HSE06": -0.61, "DD-PBE0": -0.55, "r²SCAN": -0.62, "PBEsol": -0.34, "PBEsol on the mesh": -0.39}, "principal_values_in_HSE06_MHz": [-20.0, -18.6, -17.9], "axis_of_b_in_HSE06": "0.76 -0.33 -0.57"}, {"nucleus": "²⁹Si", "count": 4, "caution": "Some of these results are doubtful; see the notes after them.", "place_Å": "0.00 -2.72 0.00", "from_the_nearest_atom_with_the_most_spin_Å": 2.72, "neighbours": "4 Si at 2.35 to 2.39 Å and 1 Re at 2.72 Å", "spin_on_each_atom": {"HSE06": 0.006, "DD-PBE0": 0.01, "r²SCAN": 0.005, "PBEsol": 0.012, "PBEsol on the mesh": 0.013}, "spin_in_its_sphere_in_HSE06": {"s": -0.002, "p": -0.008, "d": 0.006}, "isotropic_a_MHz": {"HSE06": 17.9, "DD-PBE0": 11.7, "r²SCAN": 16.9, "PBEsol": 3.9, "PBEsol on the mesh": 7.24}, "axial_b_MHz": {"HSE06": -0.82, "DD-PBE0": -0.43, "r²SCAN": -0.71, "PBEsol": -0.12, "PBEsol on the mesh": -0.1}, "principal_values_in_HSE06_MHz": [19.1, 18.4, 16.3], "axis_of_b_in_HSE06": "0.73 0.00 -0.68", "notes_on_the_results": {"caution": ["Between the one k-point and the mesh, PBEsol differs by over a third in this shell's largest hyperfine coupling, so every method is rough there."]}}, {"nucleus": "²⁹Si", "count": 8, "place_Å": "-4.09 -1.35 -4.09", "from_the_nearest_atom_with_the_most_spin_Å": 5.95, "neighbours": "4 Si at 2.35 to 2.36 Å", "spin_on_each_atom": {"HSE06": 0.008, "DD-PBE0": 0.009, "r²SCAN": 0.009, "PBEsol": 0.008, "PBEsol on the mesh": 0.007}, "spin_in_its_sphere_in_HSE06": {"s": 0.001, "p": 0.002}, "isotropic_a_MHz": {"HSE06": -11.3, "DD-PBE0": -11.4, "r²SCAN": -12.3, "PBEsol": -9.65, "PBEsol on the mesh": -8.45}, "axial_b_MHz": {"HSE06": -0.63, "DD-PBE0": -0.63, "r²SCAN": -0.71, "PBEsol": -0.5, "PBEsol on the mesh": -0.42}, "principal_values_in_HSE06_MHz": [-12.6, -10.8, -10.5], "axis_of_b_in_HSE06": "-0.51 0.82 -0.27"}, {"nucleus": "²⁹Si", "count": 4, "place_Å": "-2.76 -2.75 -2.75", "from_the_nearest_atom_with_the_most_spin_Å": 4.77, "neighbours": "4 Si at 2.32 to 2.36 Å", "spin_on_each_atom": {"HSE06": 0.005, "DD-PBE0": 0.007, "r²SCAN": 0.005, "PBEsol": 0.008, "PBEsol on the mesh": 0.007}, "spin_in_its_sphere_in_HSE06": {"s": -0.001, "p": -0.003, "d": 0.002}, "isotropic_a_MHz": {"HSE06": 7.23, "DD-PBE0": 5.62, "r²SCAN": 6.58, "PBEsol": 3.9, "PBEsol on the mesh": 3.08}, "axial_b_MHz": {"HSE06": 0.41, "DD-PBE0": 0.29, "r²SCAN": 0.46, "PBEsol": 0.16, "PBEsol on the mesh": 0.18}, "principal_values_in_HSE06_MHz": [8.05, 6.97, 6.67], "axis_of_b_in_HSE06": "0.55 0.59 0.59"}, {"nucleus": "²⁹Si", "count": 8, "place_Å": "0.00 -2.72 -5.44", "from_the_nearest_atom_with_the_most_spin_Å": 6.08, "neighbours": "4 Si at 2.35 to 2.36 Å", "spin_on_each_atom": {"HSE06": 0.005, "DD-PBE0": 0.005, "r²SCAN": 0.006, "PBEsol": 0.005, "PBEsol on the mesh": 0.004}, "spin_in_its_sphere_in_HSE06": {"s": 0.001, "p": 0.002}, "isotropic_a_MHz": {"HSE06": -5.42, "DD-PBE0": -6.02, "r²SCAN": -6.15, "PBEsol": -7.0, "PBEsol on the mesh": -6.95}, "axial_b_MHz": {"HSE06": -0.56, "DD-PBE0": -0.62, "r²SCAN": -0.65, "PBEsol": -0.53, "PBEsol on the mesh": -0.41}, "principal_values_in_HSE06_MHz": [-6.56, -4.89, -4.83], "axis_of_b_in_HSE06": "0.30 0.62 0.72"}, {"nucleus": "²⁹Si", "count": 8, "caution": "Some of these results are doubtful; see the notes after them.", "place_Å": "5.44 -2.72 0.00", "from_the_nearest_atom_with_the_most_spin_Å": 6.08, "neighbours": "4 Si at 2.36 Å", "spin_on_each_atom": {"HSE06": 0.001, "DD-PBE0": 0.002, "r²SCAN": 0.002, "PBEsol": 0.003, "PBEsol on the mesh": 0.002}, "spin_in_its_sphere_in_HSE06": {"s": 0.001}, "isotropic_a_MHz": {"HSE06": -5.89, "DD-PBE0": -8.29, "r²SCAN": -7.45, "PBEsol": -10.3, "PBEsol on the mesh": -5.6}, "axial_b_MHz": {"HSE06": -0.1, "DD-PBE0": -0.09, "r²SCAN": -0.1, "PBEsol": -0.15, "PBEsol on the mesh": -0.17}, "principal_values_in_HSE06_MHz": [-6.08, -5.88, -5.7], "notes_on_the_results": {"caution": ["Between the one k-point and the mesh, PBEsol differs by over a third in this shell's largest hyperfine coupling, so every method is rough there."]}}], "agreement_between_methods": {"about": "Each is against HSE06. The overlap is 1 − Σ|s − s′|/Σ(|s| + |s′|) over all atoms, and is 1 where their spins are the same. The counts and the mean are over the shells above that have a principal value of 5 MHz or more in HSE06, and the mean is of the changes' sizes, in the principal value whose axis lies nearest to that of HSE06's largest.", "DD-PBE0": {"overlap_of_the_atoms'_spins": 0.89, "shells_with_the_same_sign_of_a": "7 of 7", "same_strongest_shell": true, "mean_change_in_the_largest_principal_value_percent": 18}, "r²SCAN": {"overlap_of_the_atoms'_spins": 0.93, "shells_with_the_same_sign_of_a": "7 of 7", "same_strongest_shell": true, "mean_change_in_the_largest_principal_value_percent": 11}, "PBEsol": {"overlap_of_the_atoms'_spins": 0.76, "shells_with_the_same_sign_of_a": "7 of 7", "same_strongest_shell": true, "mean_change_in_the_largest_principal_value_percent": 43}}, "host_crystal": {"space_group": "Fd-3m", "primitive_cell_Å": ["0.0000 2.7221 -2.7221", "-2.7221 -2.7221 0.0000", "0.0000 2.7221 2.7221"], "supercell_matrix": [[-3, -6, -3], [-3, 0, 3], [-3, 0, -3]], "nearest_image_Å": 16.3}, "run_times": ["a rough start in PBEsol or PBEsol+U, an HSE06 relaxation, and the couplings in HSE06 and then in the three other methods, and in PBEsol on a mesh, in VASP (217 atoms): 7,323 s on 32 vCPUs (Intel Xeon)."]}